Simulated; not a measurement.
{"formula": "SrTe", "space_group": "Fm-3m", "property": "the thermal expansion, the Grüneisen parameter, and the volume and bulk modulus when warm", "method": {"name": "quasi-harmonic phonons, starting from the crystal as relaxed in r²SCAN+rVV10", "program": "The DFT code; the learned potential PET-OMAD; the learned potential PET-MAD; the learned potential PET-OMat", "settings": {"functional": "r2SCAN", "axes": false}, "run_in": "r²SCAN+rVV10", "by_quantity": ["bulk modulus: r²SCAN+rVV10, Reuss's bound at 300 K", "Grüneisen parameter, linear thermal expansion: r²SCAN+rVV10, quasi-harmonic to first order, at 300 K", "heat capacity: r²SCAN+rVV10, quasi-harmonic to first order, at constant pressure, with the electrons' part, if any, at 300 K", "mean linear thermal expansion: r²SCAN+rVV10, quasi-harmonic to first order"], "in_general": "Phonons at a few wavevectors are calculated with the crystal pulled and pushed, after relaxing it in the chosen functional. Grüneisen's relation gives the expansion, at the volume of 0 K. Further anharmonicity and magnetic disorder are left out. For 50 simple crystals at 300 K, PBEsol and r²SCAN were typically 5–10% off measurement, and one time in ten a quarter off (Adachi, 2009; Corruccini and Gniewek, 1961; others). The DFT code gives the forces and stresses. Our own scripts take the compliance and the phonons by finite differences, and sum over the modes. Learned potentials, on structures that they relaxed, usually guide the choice of wavevectors and swelling.", "caveats": ["Learned potentials only chose its wavevectors and screened its stability.", "Here the full approximation takes each frequency as a straight line in the strain. In our test on seven cubic crystals, a fifth to a third of its rise over the first-order value came from that simplification.", "This first-order formula was chosen here over the full quasi-harmonic one because it matched measured expansions better, and this crystal may have been among those compared."]}, "caution": "Some of these results are doubtful; see the notes after them.", "structure": {"cell": {"a": 6.666}, "sites": [["Sr", "4a", 0, 0, 0], ["Te", "4b", 0.5, 0.5, 0.5]], "relaxed_in": "r²SCAN+rVV10", "starting_structure": "a calculated one from the Materials Project"}, "values": {"mean_linear_thermal_expansion_at_300_K_by_r²SCAN+rVV10_in_10⁻⁶/K": 13.9, "mean_linear_thermal_expansion_from_300_to_1000_K_by_r²SCAN+rVV10_in_10⁻⁶/K": 14.2, "mean_Grüneisen_parameter_at_300_K_by_r²SCAN+rVV10": 1.38, "thermal_pressure_coefficient_at_300_K_by_r²SCAN+rVV10_in_MPa/K": 1.51, "Reuss_bulk_modulus_at_300_K_by_r²SCAN+rVV10_in_GPa": "35.0 (and 36.7 at 0 K without vibrations)", "heat_capacity_at_constant_pressure_at_300_K_by_r²SCAN+rVV10_in_J/(K·mol_of_atoms)": 24.9, "volume_at_300_K_with_vibrations_by_r²SCAN+rVV10_in_Å³_per_atom": "37.51 (and 37.03 without them)", "mean_linear_thermal_expansion_at_300_K_in_the_full_quasi-harmonic_approximation_by_r²SCAN+rVV10_in_10⁻⁶/K": 15.0, "share_of_the_positive_part_of_the_expansion_at_300_K_that_modes_with_a_negative_Grüneisen_parameter_cancel_by_r²SCAN+rVV10_in_%": 2}, "notes_on_the_results": {"notes": ["Thermal expansion, quasi-harmonic to first order, in the DFT code with r²SCAN+rVV10. The phonons are frozen waves at 5 special wavevectors, in supercells of up to 8 atoms, with the crystal pulled and pushed by up to 0.8%. The wavevectors were chosen by the learned potentials PET-OMAD and PET-MAD, which give 17.2 and 14.5 × 10⁻⁶/K for the mean coefficient, on structures that the potentials relaxed and DFT didn't. In our tests such a set typically missed a denser one's mean coefficient by 1%, and one time in ten by 4%.", "At 300 K the mean linear coefficient is 13.9 × 10⁻⁶/K. The mean coefficient is 11.6 at 100 K, 13.5 at 200 K, 14.1 at 400 K, 14.1 at 500 K, 14.2 at 700 K and 14.2 at 1000 K, and averages 14.2 from 300 to 1000 K. By 1300 K its mean length has changed by over 1.7%, beyond which this first-order theory isn't trusted. At face value, and if the crystal stays solid, it gives 14.2 at 1300 K. The modes and the stiffness are kept as at 0 K, so a real crystal's coefficient usually rises further when hot.", "At 300 K the coefficient is the mean Grüneisen parameter, 1.38, times the heat capacity, 1.09 J/(K cm³), over three times the bulk modulus, 36.2 GPa by Reuss's bound, all at the volume that zero-point motion gives at 0 K. The first two multiply to the thermal pressure coefficient, by which the pressure rises at fixed volume: 1.51 MPa/K. The full quasi-harmonic approximation, which lets the crystal soften as it swells, gives 15.0 × 10⁻⁶/K, and in insulators tends to overshoot. Here the full approximation takes each frequency as a straight line in the strain. In our test on seven cubic crystals, a fifth to a third of its rise over the first-order value came from that simplification.", "The lowest third of the modes, at 63 cm⁻¹ on average and with 61% of their kinetic energy on Te, have a Grüneisen parameter of 0.59, and add 2.0 × 10⁻⁶/K to the mean coefficient. For the middle third (101 cm⁻¹, 56% on Te) those are 1.75 and 5.9, and for the highest (130 cm⁻¹, 68% on Sr) 1.83 and 6.0. In our test, a finer set of wavevectors typically moved such a parameter by under 0.1, but by up to 0.4, and a frequency by up to 6%. Modes with a negative Grüneisen parameter cancel 2% of what the rest adds.", "Zero-point motion changes the static crystal's volume by +0.33%, and warming to 300 K by a further +0.98%, which makes 37.51 Å³ per atom. That takes the bulk modulus from the static crystal's 36.7 GPa to 35.0. The heat capacity at 300 K is 24.4 J/(K·mol of atoms) at constant volume, and 24.9 at constant pressure.", "The calculated modes' frequencies follow, in cm⁻¹ at the volume of 0 K, with each one's Grüneisen parameter under an even pressure in brackets. At q = (1/4, 1/4, 1/4), which stands for 12.5% of the zone: 2 × 52 (1.82), 71 (1.15), 2 × 115 (2.02), 161 (1.11). At q = (1/2, 0, 0), which stands for 12.5% of the zone: 2 × 38 (−0.28), 93 (2.05), 2 × 123 (2.14), 131 (1.04). At q = (3/4, 1/4, 1/4), which stands for 37.5% of the zone: 65 (1.00), 77 (0.82), 85 (0.74), 115 (2.18), 121 (2.13), 134 (1.69). At q = (1/2, 1/2, 0), which stands for 25.0% of the zone: 56 (−0.25), 87 (1.98), 97 (1.92), 101 (1.48), 126 (2.21), 136 (1.16). At W, which stands for 12.5% of the zone: 2 × 66 (−0.23), 95 (1.50), 111 (1.71), 2 × 128 (2.27). Here q is in the reciprocal axes of the conventional cell.", "In DFT the crystal is stable at the wavevectors that were calculated, near the volume that zero-point motion gives it, and hasn't been tested elsewhere. It is stable throughout the zone in the learned potentials PET-OMAD, PET-MAD and PET-OMat, on structures that the potentials relaxed and DFT didn't. Left out are defects, melting and other changes of phase, and any anharmonicity beyond the modes' shift with strain."], "on_the_method": {"caveats": ["The wavevectors were chosen by the learned potentials PET-OMAD and PET-MAD, which give 17.2 and 14.5 × 10⁻⁶/K for the mean coefficient, on structures that the potentials relaxed and DFT didn't. In our tests such a set typically missed a denser one's mean coefficient by 1%, and one time in ten by 4%.", "For the middle third (101 cm⁻¹, 56% on Te) those are 1.75 and 5.9, and for the highest (130 cm⁻¹, 68% on Sr) 1.83 and 6.0. In our test, a finer set of wavevectors typically moved such a parameter by under 0.1, but by up to 0.4, and a frequency by up to 6%."]}}, "run_times": {"this_calculation": ["The learned potential PET-OMAD, relaxation, and quasi-harmonic phonons in supercells (2-atom unit cell): 27 s on 4 vCPUs (AMD EPYC).", "The learned potential PET-MAD, relaxation, and quasi-harmonic phonons in supercells (2-atom unit cell): 31 s on 4 vCPUs (AMD EPYC).", "The learned potential PET-OMat, relaxation, and quasi-harmonic phonons in supercells (2-atom unit cell): 28 s on 4 vCPUs (AMD EPYC).", "r²SCAN+rVV10 single point, 16 runs: from 5 s (2 atoms, 7×7×7 k-mesh) to 3.1 min (8 atoms, 84 k-points) on 4 vCPUs, summing to 24 min.", "r²SCAN+rVV10 single point, 2 runs (8 atoms, 96 k-points): 37 to 61 s each on 16 vCPUs.", "Together these used 2.1 vCPU-hours."]}}